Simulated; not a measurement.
{"formula": "RhZnIn", "space_group": "P-62m", "property": "relaxed structure and formation energy", "method": {"name": "r²SCAN", "program": "dft", "known_error": "On alloys and other crystals with few anions or none in our tests, it missed measured formation enthalpies by 0.05 eV per atom and volumes by 1.5% on average. Its competing phases and elements may have used any of our builds. Put on one zero, their energies agreed within 0.13 meV per atom in nine of ten, but about one magnetic run in fifty ended in another state."}, "notes": ["DFT took every step of the relaxation. No distortion of lower symmetry was looked for, except any that an order of spins or orbitals brings, so the crystal may be unstable against one.", "The hull is built from a list of measured and predicted phases of these elements, in the same method. Most of those were relaxed by a learned potential and then loosely by DFT, which in a few left the potential's cell as it was.", "In our tests the cohesive energies of 22 transition metals missed by 0.4 eV per atom on average, and a compound carries its elements' errors in proportion.", "The states at the Fermi level are averaged over about 0.1 eV.", "A label such as Rh1 counts that element's sites, in the structure's order.", "The formation energy is relative to fcc Rh, hcp Zn and tetragonal In.", "Our list of phases has no other structure of this formula, so none was compared."], "caution": "Some of these results are doubtful; see the notes after them.", "structure": {"cell": {"a": 6.691, "c": 3.875}, "sites": [["Rh", "1a", 0, 0, 0], ["Rh", "2d", "1/3", "2/3", 0.5], ["Zn", "3g", 0.2465, 0, 0.5], ["In", "3f", 0.5867, 0, 0]], "relaxed_in": "r²SCAN", "before_relaxation": {"source": "a calculated one from the Alexandria database", "space_group": "P-62m", "cell": {"a": 6.985, "c": 3.675}, "sites": [["Rh", "1a", 0, 0, 0], ["Rh", "2d", "1/3", "2/3", 0.5], ["Zn", "3g", 0.2597, 0, 0.5], ["In", "3f", 0.5986, 0, 0]]}}, "values": {"formation_energy_eV_per_atom": -0.327, "energy_above_hull_meV_per_atom": 113, "cohesive_energy_eV_per_atom": 3.43, "band_gap_eV": 0.0, "states_at_fermi_level_per_eV_per_atom": 0.41, "unenhanced_sommerfeld_coefficient_mJ_per_K2_per_mol_of_atoms": 0.96, "density_g_per_cm3": 9.39, "volume_Å3_per_atom": 16.69, "magnetic_order": "none", "dimensions_of_bonding": 3, "is_polar": false, "nearest_neighbours_Å": {"Rh–Zn": 2.54, "Rh–In": 2.77}, "neighbours": {"Rh1": "6 Zn at 2.54 Å and 3 In at 2.77 Å", "Rh2": "3 Zn at 2.57 Å and 6 In at 2.80 Å", "Zn": "4 Rh (2 at 2.54 and 2 at 2.57 Å), 2 Zn at 2.86 Å and 6 In (2 at 2.99 and 4 at 3.09 Å)", "In": "5 Rh (1 at 2.77 and 4 at 2.80 Å) and 6 Zn (2 at 2.99 and 4 at 3.09 Å)"}, "shortest_distances_of_other_pairs_Å": {"In–In": 3.49, "Rh–Rh": 3.86}, "lowest_mixture_of_other_formulas": [{"formula": "Rh2Zn5", "space_group": "Pbam", "share_of_atoms": 0.424, "formation_energy_eV_per_atom": -0.411, "structure_is_by_analogy": true}, {"formula": "Rh5In6", "space_group": "P-3m1", "share_of_atoms": 0.333, "formation_energy_eV_per_atom": -0.512, "structure_is_from": "our own calculations"}, {"formula": "Rh2ZnIn5", "space_group": "P4_2/m", "share_of_atoms": 0.242, "formation_energy_eV_per_atom": -0.394, "structure_is_by_analogy": true}], "energy_above_that_mixture_meV_per_atom": 113, "lower_form_from_a_second_start": {"space_group": "P-62m", "cell": {"a": 7.36, "c": 3.121}, "sites": [["Rh", "1a", 0, 0, 0], ["Rh", "2d", "1/3", "2/3", 0.5], ["Zn", "3g", 0.2796, 0, 0.5], ["In", "3f", 0.6179, 0, 0]]}}, "notes_on_the_results": {"notes": ["Started from a learned potential's guess instead, DFT relaxes the crystal into another form, with space group P-62m and 16.27 Å³ per atom, which is 10 meV per atom lower, and which the energy above the hull doesn't count.", "Neighbours in that form: Rh1 has 6 Zn at 2.58 Å, 3 In at 2.81 Å and 2 Rh at 3.12 Å. Rh2 has 3 Zn at 2.67 Å, 6 In at 2.78 Å and 2 Rh at 3.12 Å. Zn has 4 Rh (2 at 2.58 and 2 at 2.67 Å), 6 In (2 at 2.94 and 4 at 2.97 Å) and 2 Zn at 3.12 Å. In has 5 Rh (4 at 2.78 and 1 at 2.81 Å), 6 Zn (2 at 2.94 and 4 at 2.97 Å) and 2 In at 3.12 Å.", "The other values and the later notes are of the crystal, and not of that form.", "No lower state came from starting with parallel spins."]}, "run_times": {"relaxation_and_ground_state": ["The learned potential PET-MAD, first guess at the structure, which DFT may not use (9 atoms): 20 s on 4 vCPUs (AMD EPYC).", "r²SCAN single point, 10 runs (9 atoms): from 11 s (275 k-points, light settings) to 32 s (832 k-points) on 4 vCPUs (Intel Xeon), summing to 3.4 min.", "r²SCAN relaxation, 3 runs (9 atoms): from 17 s (128 k-points, 5 steps) to 51 s (360 k-points, 7 steps) on 4 vCPUs (Intel Xeon), summing to 1.7 min.", "r²SCAN single point with band energies (9 atoms, 360 k-points, bands at 144 k-points): 13 s on 16 vCPUs (Intel Xeon).", "Together these used 25 vCPU-minutes."]}}